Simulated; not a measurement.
{"step": "cyclo[C(CH2CH3)CH2CH2CH2CH2]* → cyclo[C(CH2CH3)CH2CH2CH2CH]* + H*", "face": "Co(0001)", "about": "Part of a network of reactions for the thermal atomic layer deposition of Co on itself. The slab was cut from the crystal at rev-vdW-DF2's lattice (a = 2.478, c = 4.003 Å), and is 6.0 Å thick, with its lowest 50% of atoms held. It's a magnet in rev-vdW-DF2, with up to 1.7 μB on an atom, and the learned potentials that proposed its structures take no spin. In rev-vdW-DF2's tests of this slab with Cl, CO and an adatom, a finer k-mesh than the energies' moved an energy of adsorption by up to 0.02 eV (1.2%), a wider cell (where the site was the same) by 0.01 eV (0.7%), and more held layers by 0.02 eV (0.9%), where the percentages are of those energies' mean size. r²SCAN+rVV10 makes the clean slab a stronger magnet than rev-vdW-DF2 does (1.80 μB an atom against 1.67), and can stand apart on it: counted from CH₄ and H₂, it puts a C atom 0.67 eV higher, against at most 0.13 on the pure metals without spin.", "method": "Plane-wave PAW DFT in our DFT code. rev-vdW-DF2 made the structures and vibrations, from starts that learned potentials proposed, and r²SCAN+rVV10, optB88-vdW and RPBE are single points on those structures. optB88-vdW is close kin to rev-vdW-DF2, so their agreement shows little, and RPBE has no dispersion, so it binds large fragments too weakly. A star marks what is adsorbed. Each fragment is alone in its cell on a clean face, where a film that grows is crowded and rough. Energies are electronic, with no zero-point energy unless they say so. The slab is Co64, with its lowest 32 atoms held, in a cell of 0.85 nm² by 25 Å, with a dipole correction. Its k-mesh is 2×2 shifted for structures and 3×3 shifted for energies, which are extrapolated from a Gaussian smearing of 0.2 eV. Each energy had a search for lower electronic states. rev-vdW-DF2's also tested for a magnet, and the other methods have spin only where it found one. Wavenumbers are with the slab held still, so by the reduced mass the stretch of a bond to one of its atoms is too low, by up to about half where that atom is much the lighter. Reactants and products are each at their lowest found, and apart, from runs that aren't among those timed here. Atoms count as bonded within 1.22 times the sum of their covalent radii plus 0.1 Å, and hollows of different stacking aren't told apart.", "search": "The learned potential PET-MAD began 18 scans and 40 guesses with the bonds half made, and refined the lowest, which it also tried at 24 other places. Another learned potential climbed from 32 copies of the lowest tops. DFT tried 4 of the lowest paths, and a lower one may exist. Moves between sites and conformers are taken to be faster than the step. One calculator jumped between all these structures, which is the likely cause of any warning on its trajectory's energy.", "known_errors": ["Against 15 barriers of small molecules on Ru, Rh, Ir and NiAl, derived from measurements (three are those of functionals that match molecular beams, one of them RPBE), the mean absolute error was 0.41 eV (46% of the mean size) in rev-vdW-DF2, 0.50 (55%) in r²SCAN+rVV10, 0.35 (39%) in optB88-vdW and 0.16 (18%) in RPBE. On average rev-vdW-DF2 put the 7 from the gas 0.56 eV (77%) too low, the 5 splittings on the surface 0.29 eV (31%) too low and the 3 recombinations 0.28 eV (22%) too high. In rev-vdW-DF2, 29 differences between them of over 0.2 eV (0.87 on average) were 58% off, and 86% had the right sign. So rev-vdW-DF2 missed our pass mark (0.2 eV and 25%, with differences under 50% off and 85% right in sign). RPBE met it. Trends between faces are barely tested. No measured case had a halogen, a precursor or a large ligand, or was on Mo or a silicide.", "A random 162 steps were searched again on PET-MAD alone, about three times as hard and from another seed. In rev-vdW-DF2 its top was over 0.1 eV lower (about 14% of a typical barrier) in 24, and that much higher in 11. Only 10 of the lower ones were converged saddles that lead to the products, and those were at most 0.5 eV lower.", "As a test of the program alone, VASP made r²SCAN+rVV10 single points on the same structures for 1099 steps of smaller fragments without spin. Its barriers differed from our DFT code's by a mean 0.004 eV (0.6% of their mean size), and by at most 0.03."], "outcome": "The top is a saddle that was converged on DFT's forces, with a negative curvature along its mode. DFT relaxations from its two sides gave the structures before and after it. Those could stop at 0.05 eV/Å, so either may be a shelf and no true minimum.", "top_above_the_reactants_eV": {"r²SCAN+rVV10": 0.1, "optB88-vdW": 0.35, "RPBE": 0.46}, "reaction_energy_eV": {"rev-vdW-DF2": -0.81, "r²SCAN+rVV10": -0.95, "optB88-vdW": -0.66, "RPBE": -0.45, "range": "0.50 eV, 70% of their mean size (0.29 eV without RPBE)", "signs": "agree"}, "rates": {"about": "By transition-state theory, at kT/h over the highest in free energy of the top and the two sides, with no tunnelling, diffusion or count of equivalent paths. Where two fragments meet, a constant is per site, and is to be multiplied by both coverages. The adsorbate's atoms vibrate harmonically on a rigid slab, with imaginary modes and those under 50 cm⁻¹ raised to that, which understates the entropy of what is loosely bound.", "°C": [200, 300, 400], "forward": {"rev-vdW-DF2_zero_point_change_to_the_top_eV": -0.16, "rev-vdW-DF2_prefactor_over_the_top_at_300_°C_per_s": "3.1e+12", "log10_rate_constant_per_s": {"rev-vdW-DF2": [11.9, 12.0, 12.1], "r²SCAN+rVV10": [13.0, 13.0, 13.0], "optB88-vdW": [10.4, 10.8, 11.1], "RPBE": [9.1, 9.8, 10.2], "range": [3.9, 3.2, 2.8], "range_without_RPBE": [2.6, 2.2, 1.9]}}, "backward": {"rev-vdW-DF2_zero_point_change_to_the_top_eV": 0.0, "rev-vdW-DF2_prefactor_over_the_top_at_300_°C_per_s": "1.5e+13", "log10_rate_constant_per_s": {"rev-vdW-DF2": [2.3, 4.2, 5.6], "r²SCAN+rVV10": [1.9, 4.0, 5.4], "optB88-vdW": [2.4, 4.3, 5.7], "RPBE": [3.4, 5.1, 6.4], "range": [1.5, 1.1, 1.0], "range_without_RPBE": [0.5, 0.3, 0.3]}}}, "in_rev-vdW-DF2": {"apart": {"cyclo[C(CH2CH3)CH2CH2CH2CH2]*": "C to 1 Co", "cyclo[C(CH2CH3)CH2CH2CH2CH]*": "C to 1 Co; C to 2 Co", "H*": "H to 3 Co"}, "along_the_path": {"before": {"eV_against_the_top_on_the_structures_mesh": -0.13, "parting_C18–H19_Å": 1.14, "bonded": "C to 1 Co (×2); H to 1 Co"}, "top": {"eV_against_the_top_on_the_structures_mesh": 0.0, "parting_C18–H19_Å": 1.44, "bonded": "C to 1 Co (×2); H to 1 Co"}, "after": {"eV_against_the_top_on_the_structures_mesh": -0.29, "parting_C18–H19_Å": 2.24, "bonded": "C to 1 Co (×3); H to 1 Co (×2); H to 3 Co"}}, "at_the_top": {"bonds_to_the_slab_Å": {"C8–Co(s)": [2.13], "C18–Co(s)": [2.12], "H19–Co(s)": [1.62]}, "own_bonds_Å": {"C1–C5": 1.52, "C5–C8": 1.53, "C8–C9": 1.54, "C9–C12": 1.54, "C12–C15": 1.53, "C8–C18": 1.48, "C15–C18": 1.54}, "bader_charge_e": -0.3, "bader_charges_e": {"C1": 0.01, "C5": 0.02, "C8": -0.17, "C9": -0.01, "C12": 0.04, "C15": 0.03, "C18": -0.11}, "work_function_eV": {"clean": 5.21, "with_it": 3.77}, "d_band_centre_of_the_bonded_atoms_when_clean_eV": -1.39, "moment_of_the_cell_μB": {"clean": 106.89, "with_it": 105.66}, "largest_move_of_a_slab_atom_Å": 0.3, "wavenumbers_cm-1": "734i 64 66 74 117 151 166 192 197 254 272 381 434 501 552 607 653 725 745 834 851 902 910 944 999 1007 1032 1046 1070 1110 1142 1151 1178 1207 1220 1261 1273 1291 1293 1312 1358 1398 1409 1421 1428 1434 1445 1554 2471 2520 2829 2854 2900 2926 2959 2979 2982 2990 3001 3027", "structure_Å": "C1 0.00 0.00 3.08; H2 0.78 -0.19 2.32; H3 0.31 -0.51 4.01; H4 0.00 1.08 3.27; C5 -1.38 -0.46 2.63; H6 -1.78 0.30 1.89; H7 -2.09 -0.35 3.46; C8 -1.50 -1.90 2.11; C9 -2.81 -2.58 2.58; H10 -3.53 -1.85 2.97; H11 -3.38 -3.17 1.79; C12 -2.34 -3.62 3.61; H13 -3.07 -4.44 3.76; H14 -2.18 -3.12 4.58; C15 -1.00 -4.11 3.04; H16 -0.33 -4.53 3.80; H17 -1.17 -4.91 2.29; C18 -0.41 -2.85 2.38; H19 0.39 -3.35 1.29; H20 0.48 -2.44 2.87; Co(s) -0.60 -2.56 0.29"}}, "run_times": ["a search for a fragment's poses with the learned potential PET-MAD (84 atoms): 1,395 s on 16 vCPUs (Intel Xeon).", "a search for a step's saddles with the learned potential PET-MAD (84 atoms): 1,650 s on 16 vCPUs (AMD EPYC).", "rev-vdW-DF2 search for a saddle and its ends in our DFT code, with the learned potential PET-MAD choosing the steps, 2 runs (84 atoms): 616 to 1,891 s each on 16 vCPUs (AMD EPYC).", "rev-vdW-DF2 relaxation of a slab in our DFT code (64 atoms): 82 s on 16 vCPUs (Intel Xeon).", "rev-vdW-DF2 single point on a slab in our DFT code, with a search for lower electronic states, 3 runs (64 to 84 atoms): 125 to 1,226 s each on 16 vCPUs (AMD EPYC, Intel Xeon).", "r²SCAN+rVV10 single point on a slab in our DFT code, with a search for lower electronic states, 2 runs (64 to 84 atoms): 301 to 676 s each on 16 vCPUs (AMD EPYC, Intel Xeon).", "optB88-vdW single point on a slab in our DFT code, with a search for lower electronic states, 2 runs (64 to 84 atoms): 136 to 413 s each on 16 vCPUs (AMD EPYC, Intel Xeon).", "RPBE single point on a slab in our DFT code, with a search for lower electronic states, 2 runs (64 to 84 atoms): 103 to 341 s each on 16 vCPUs (AMD EPYC, Intel Xeon).", "searches for saddles and their ends with a learned potential, and not DFT (84 atoms): 22 s on one shared H100.", "rev-vdW-DF2 force constants of an adsorbate by finite differences in our DFT code, 4 runs (84 atoms): 622 to 1,500 s each on 16 vCPUs (AMD EPYC, Intel Xeon)."]}